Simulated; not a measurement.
{"formula": "LiP7", "space_group": "I4_1/acd", "property": "refractive index and optical absorption", "method": {"name": "r²SCAN by independent particles, moved to HSE06's gap, without excitons, local fields, phonons or spin–orbit coupling", "program": "dft", "known_error": "In our tests on 54 crystals with direct gaps over 1.2 eV, it missed the refractive index measured below the gap by 3% on average, while Abbe numbers were about a quarter too high, and absorption near the edge was often only half the measured."}, "notes": ["The onsets share the error of HSE06's gap. In our tests on 150 semiconductors to which it gave 1 to 4 eV, HSE06 missed the measured gap by 0.3 eV on average, and was up to about 1 eV too narrow in ionic ones.", "Coordinates of k are in the reciprocal axes of the conventional cell.", "The remaining notes are on the crystal's structure and ground state.", "The gap in r²SCAN is typically 20 to 30% too narrow, by our tests."], "values": {"refractive_index_at_long_wavelengths": 2.88, "electronic_permittivity": 8.3, "refractive_index_at_589_nm": 3.24, "refractive_index_at_589_nm_by_polarisation": {"across c": 3.08, "along c": 3.54}, "birefringence_at_long_wavelengths": 0.284, "birefringence_at_589_nm": 0.454, "abbe_number": null, "onset_of_direct_absorption_at_1_per_μm_eV": 2.49, "onset_above_band_gap_eV": 0.1, "onset_of_direct_absorption_at_10_per_μm_eV": 2.61, "direct_absorption_at_589_nm_per_μm": 0, "efficiency_of_an_ideal_solar_cell_0.5_μm_thick_by_direct_absorption_percent": 12.5}, "structure": {"origin_choice": 2, "cell": {"a": 13.606, "c": 14.808}, "sites": [["Li", "16f", 0.1317, 0.3817, 0.125], ["P", "16e", 0.4608, 0, 0.25], ["P", "32g", 0.0603, 0.0629, 0.3516], ["P", "32g", 0.0772, 0.0791, 0.0779], ["P", "32g", 0.1783, 0.0454, 0.9648]], "relaxed_in": "r²SCAN", "starting_structure": "a calculated one from the Materials Project"}, "ground_state": {"method": "r²SCAN", "program": "dft", "energy_above_hull_meV_per_atom": 0, "magnetic_order": "none"}, "notes_on_the_results": {"notes": ["Every transition is moved up by 0.50 eV, which makes the least direct gap 2.42 eV, as in HSE06. The band gap in HSE06 is 2.39 eV, and without phonons nothing is absorbed between the two.", "The transition across r²SCAN's least direct gap, at a point near k = (0.37, 0.18, 0), is weak: its Kane energy 2|p|²/m is 0.01 eV, as a mean over polarisations (0.02 across c and 0.00 along c). The first transition at that point whose mean Kane energy is 1 eV or more lies 0.64 eV higher.", "The polarisations' onsets lie close together: their spread, from where one reaches 1 per μm to where all do, is 0.01 eV.", "Up to 9 eV, the mean ε₂, smoothed by 0.1 eV, has a peak of 13 at 5.7 eV.", "The mean index rises by 0.6564 from 656 to 486 nm, for an Abbe number of 3.4, which doesn't count, since the crystal absorbs at or near those wavelengths.", "Sunlight (AM1.5G) offers 7.6 mA/cm² above the band gap of 2.39 eV, of which a film 500 nm thick on a mirror, with no reflection at its front, absorbs 6.5. With only the radiative loss of a perfect absorber with that gap, a film's efficiency would be 12.5%."]}, "run_times": {"this_property": ["HSE06 single point with band energies (64 atoms, 4 k-points, bands at 7 k-points): 68 s on 32 vCPUs (AMD EPYC).", "r²SCAN single point with independent-particle optics (64 atoms, 16 k-points, 409 bands, k·p interpolation between the k-points): 57 s on 16 vCPUs (AMD EPYC).", "r²SCAN single point with independent-particle optics (64 atoms, 16 k-points, 1 k-point for the optics, 103 empty bands): 35 s on 16 vCPUs (AMD EPYC).", "Together these used 61 vCPU-minutes."]}}